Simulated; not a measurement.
{"formula": "RuAgSb6", "space_group": "C2/m", "property": "plasma frequency and Fermi velocity", "method": {"name": "r²SCAN+rVV10", "program": "The DFT code and BoltzTraP2 26.3.1", "known_error": "In our tests on 28 metals, its plasma frequencies missed the measured ones by 13% in the median and were mostly too high, most of all in the magnets Fe and FeSn, at 1.7 and 2.6 times the measured."}, "notes": ["BoltzTraP2 interpolated the bands from 1062 irreducible k-points. The sums over the Fermi surface are at 300 K, without spin–orbit coupling. The plasma frequency is Drude's, unscreened. All electrons are taken to have one mean free path λ, which isn't calculated. Correlations that make electrons heavier are left out."], "structure": {"cell": {"a": 13.325, "b": 9.392, "c": 9.479, "beta": 134.18}, "sites": [["Ru", "4e", 0.25, 0.25, 0], ["Ag", "4f", 0.25, 0.25, 0.5], ["Sb", "4i", 0.1399, 0, 0.2913], ["Sb", "4i", 0.1694, 0, 0.0173], ["Sb", "8j", 0.0105, 0.3467, 0.856], ["Sb", "8j", 0.1508, 0.1562, 0.6631]], "relaxed_in": "r²SCAN+rVV10", "starting_structure": "a calculated one from the Alexandria database"}, "values": {"plasma_frequency_eV": 2.11, "rms_fermi_velocity_1e5_m_per_s": 3.13, "resistivity_times_mean_free_path_1e-16_ohm_m2": 38.6, "lowest_plasma_frequency_eV": 1.75, "highest_plasma_frequency_eV": 2.43, "resistivity_times_mean_free_path_along_best_axis_1e-16_ohm_m2": 30.0, "resistivity_times_mean_free_path_along_worst_axis_1e-16_ohm_m2": 53.1}, "ground_state": {"method": "r²SCAN+rVV10", "program": "dft", "energy_above_hull_meV_per_atom": 73, "magnetic_order": "none"}, "notes_on_the_results": {"notes": ["The plasma frequency is 2.43 eV along b, 2.08 normal to the ab plane and 1.75 along a, with a root mean square of 2.11. On their own k-mesh, these sums have 0.46 states per eV and atom at the Fermi level.", "The resistivity times λ is 30.0 × 10⁻¹⁶ Ω m² along b, 39.2 at 8° from the normal to the ab plane and 53.1 at 8° from a, with a harmonic mean of 38.6."]}, "run_times": {"this_property": ["r²SCAN+rVV10 single point with band energies, 7 runs (16 atoms, 105 k-points): from 28 s (bands at 57 k-points) to 3.0 min (bands at 320 k-points) on 16 vCPUs (Intel Xeon), summing to 12 min.", "BoltzTraP2, band interpolation and Boltzmann transport, 4 runs (16 atoms, 4 bands): from 2 s (57 irreducible k-points) to 7 s (1,062 irreducible k-points) on 4 vCPUs (AMD EPYC), summing to 13 s.", "Together these used 3.3 vCPU-hours."]}}